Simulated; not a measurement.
{"formula": "TaCo3In2", "space_group": "P4/mmm", "property": "magnetic moments under pressure", "method": {"name": "r²SCAN, from cells of slightly less and more volume with the shape and atoms relaxed, at 0 K", "program": "dft", "known_error": "In our tests of r²SCAN on three strongly magnetic metals, the net moment's fall with pressure was within 12% of the measured one in two of them, but three times too small in YFe₂, and in 29 crystals whose d ln m/d ln V was 1 or more, another meta-GGA found no magnetic order in half, and typically differed by a factor of two in the rest."}, "notes": ["The values leave out spin–orbit coupling.", "The remaining notes are on the crystal's structure and ground state.", "r²SCAN puts the magnetic metals Cr, Fe and Co too low in energy beside many of their compounds, so one that has been made can seem unstable, most of all where that element is among its competing phases.", "r²SCAN can give a metal moments that are too large, or that the real one lacks, and can choose the wrong order."], "values": {"log_moment_slope_with_log_volume": 1.56, "hydrostatic_bulk_modulus_GPa": 148}, "structure": {"cell": {"a": 3.115, "c": 9.208}, "sites": [["Ta", "1a", 0, 0, 0], ["Co", "1d", 0.5, 0.5, 0.5], ["Co", "2h", 0.5, 0.5, 0.1483], ["In", "2g", 0, 0, 0.3321]], "relaxed_in": "r²SCAN", "starting_structure": "a guess, made by putting other elements into a known structure and scaling its cell"}, "ground_state": {"method": "r²SCAN", "program": "dft", "energy_above_hull_meV_per_atom": 89, "magnetic_order": "antiferromagnetic"}, "notes_on_the_results": {"notes": ["With 2% less and more volume (steps of 0.02 in ln V), and the shape and atoms relaxed, in the same magnetic order, the pressure changes by +3.16 and −2.76 GPa, which is a bulk modulus of 148 GPa. Each 1% of volume changes a by 0.28% and c by 0.44%.", "The integral of the spin density's size, which is 0.66 μB per atom, changes by −2.85% when squeezed and by +3.38% when stretched, so d ln m/d ln V is 1.56."]}, "run_times": {"this_property": ["r²SCAN relaxation in a fixed cell, 7 runs (12 atoms, 484 k-points, spin-polarised): from 21 s (2 steps) to 40 s (4 steps) on 16 vCPUs (AMD EPYC), summing to 3.3 min."]}}